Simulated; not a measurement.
{"formula": "BiAlAsO6", "space_group": "P-31c", "property": "orbital make-up of the electronic states", "method": {"name": "r²SCAN, with Löwdin's projections of the states", "program": "our DFT code", "known_error": "In our tests on 61 crystals, our DFT code and VASP agreed within 0.05 eV on a centre and 1 point on a share nine times in ten, but another choice of orbitals often changes a share by 10 to 60% of itself, and typically moves a centre by 0.1 eV, or by 0.3 for an early metal's d and 0.7 for a metal's p."}, "notes": ["Our DFT code projects the states on free atoms' orbitals, made orthogonal by Löwdin's method, and our own script averages over energy, so counts and shares are approximate.", "A shell's centre is the mean energy of the middle 80% of its filled states, over all its element's atoms, and its marks are the means around their 10% and 90% points. Its count includes its share of the bonds, so a formally empty shell has one too.", "What a shell has below the lowest energy that is counted, as in the 2s bands of N, O and F, is left out, so its count can be short.", "Energies are from the Fermi level, and states are counted down to −12 eV, or −17 for Bi 6s and As 4s. A shell may have gaps between its marks, so its centre is a mean and needn't be a level. Weight in a distant band can pull a mark far out, and the centre too.", "Densities of states are of both spins, and are converged to about 5%, except beside narrow peaks and in dips. Those at the Fermi level are averaged over about 0.1 eV, so beside a steep edge they take in its tail.", "The rest of the states lies in shells that aren't named, such as most elements' outer s, or in no orbital, as between the atoms.", "These states are calculated without spin–orbit coupling, which would split Bi 6p."], "caution": "The crystal's structure or ground state is in some doubt; see the notes after the results.", "structure": {"cell": {"a": 4.932, "c": 9.418}, "sites": [["Bi", "2b", 0, 0, 0], ["Al", "2c", "1/3", "2/3", 0.25], ["As", "2d", "2/3", "1/3", 0.25], ["O", "12i", 0.0086, 0.3755, 0.6428]], "relaxed_in": "r²SCAN", "starting_structure": "a calculated one from the Alexandria database"}, "values": {"filled_shells": {"Bi 6s": {"electrons_per_atom": 1.6, "centre_eV": -8.78, "lower_mark_eV": -11.1, "upper_mark_eV": -0.9}, "Bi 6p": {"electrons_per_atom": 1.2, "centre_eV": -4.9, "lower_mark_eV": -7.4, "upper_mark_eV": -2.8}, "Al 3p": {"electrons_per_atom": 0.6, "centre_eV": -4.6, "lower_mark_eV": -6.8, "upper_mark_eV": -2.6}, "As 4s": {"electrons_per_atom": 0.7, "centre_eV": -9.97, "lower_mark_eV": -11.2, "upper_mark_eV": -7.9}, "As 4p": {"electrons_per_atom": 1.2, "centre_eV": -6.07, "lower_mark_eV": -7.0, "upper_mark_eV": -4.2}, "O 2p": {"electrons_per_atom": 5.0, "centre_eV": -3.43, "lower_mark_eV": -7.1, "upper_mark_eV": -1.3}}, "states_at_the_fermi_level_per_eV_per_atom": 0.22, "mean_states_per_eV_per_atom_in_ranges_from_the_fermi_level": {"−1.5 to 0 eV": 0.36, "−0.3 to 0 eV": 0.2, "0 to 0.3 eV": 0.23, "0 to 1.5 eV": 0.074}, "shares_at_the_fermi_level_percent": {"O 2p": 70, "Bi 6s": 23, "Bi 6p": 1, "As 4p": 1, "Al 3p": 1, "the rest": 5}, "states_at_the_fermi_level_per_eV_per_atom_of_its_element": {"Bi 6s": 0.44, "Bi 6p": 0.019, "Al 3p": 0.013, "As 4s": 0.006, "As 4p": 0.018, "O 2p": 0.23}}, "ground_state": {"method": "r²SCAN", "program": "our DFT code", "energy_above_hull_meV_per_atom": 74, "magnetic_order": "none"}, "notes_on_the_results": {"notes": ["Within 1.5 eV of the Fermi level the density of states, per eV and atom and averaged over about 0.1 eV, is highest (1.10) at −1.20 eV. It stays above half of that from −2.93 to −1.02 eV, which reaches beyond those 1.5 eV. Within 1.5 eV of the Fermi level it is lowest (0.000) at the upper end of that range.", "The remaining notes are on the crystal's structure and ground state.", "By the formula's charges, its Bi has a partly filled s shell, so in the real crystal those ions may split into two valences and open a gap. In our tests BaBiO₃, SrBiO₃ and BiO₂ were metals with one Bi site, but had gaps in lower forms with two."]}, "run_times": {"this_property": ["Our DFT code, r²SCAN single point with density of states (18 atoms, 256 k-points, 1,575-point k-mesh for the density of states): 16 s on 16 vCPUs (AMD EPYC)."]}}